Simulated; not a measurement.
{"formula": "CePdSb2", "space_group": "P4/nmm", "property": "relaxed structure and formation energy", "method": {"name": "r²SCAN", "program": "dft", "known_error": "On compounds other than oxides and halides in our tests, it missed measured formation enthalpies by 0.06 eV per atom and volumes by 1.6% on average."}, "notes": ["A learned potential took the relaxation's first steps, and DFT finished it. No distortion of lower symmetry was looked for, except any that an order of spins or orbitals brings, so the crystal may be unstable against one.", "The values with spin–orbit coupling rest on a further run, with no atom moved and the spins started along c. All the others leave it out.", "The hull is built from a list of measured and predicted phases of these elements, in the same method. Most of those were relaxed by a learned potential and then loosely by DFT, which in a few left the potential's cell as it was.", "In our tests the cohesive energies of 22 transition metals missed by 0.4 eV per atom on average, and a compound carries its elements' errors in proportion.", "The states at the Fermi level are averaged over about 0.1 eV.", "A label such as Sb1 counts that element's sites, in the structure's order.", "Our list of phases has no other structure of this formula, so none was compared.", "r²SCAN leaves the 4f electron of trivalent Ce at the Fermi level, which can make an insulator a metal. A partly filled 4f shell has several states in r²SCAN, and a calculation can end in one that is up to 0.1 eV per atom above the lowest.", "r²SCAN can give a metal moments that are too large, or that the real one lacks, and can choose the wrong order.", "The moment on Ce is the spin alone, without the orbital moment, which opposes the spin and is usually larger."], "values": {"formation_energy_eV_per_atom": -0.935, "energy_above_hull_meV_per_atom": 0, "cohesive_energy_eV_per_atom": 4.23, "band_gap_eV": 0.0, "states_at_fermi_level_per_eV_per_atom": 0.76, "unenhanced_sommerfeld_coefficient_mJ_per_K2_per_mol_of_atoms": 1.78, "density_g_per_cm3": 8.16, "volume_Å3_per_atom": 24.95, "magnetic_order": "antiferromagnetic", "kind_of_order_is_decided_in_this_method": true, "net_moment_μB_per_formula_unit": 0.0, "formation_energy_with_spin_orbit_eV_per_atom": -0.933, "band_gap_with_spin_orbit_eV": 0.0, "states_at_fermi_level_with_spin_orbit_per_eV_per_atom": 0.78, "dimensions_of_bonding": 3, "is_polar": false, "nearest_neighbours_Å": {"Pd–Sb": 2.7, "Sb–Sb": 3.17, "Ce–Sb": 3.31}, "neighbours": {"Ce": "8 Sb (4 at 3.31 and 4 at 3.37 Å) and 4 Pd at 3.33 Å [distorted cuboctahedron; 1 more Sb at 3.98 Å]", "Pd": "4 Sb at 2.70 Å, 4 Pd at 3.17 Å and 4 Ce at 3.33 Å", "Sb1": "4 Sb at 3.17 Å and 4 Ce at 3.37 Å", "Sb2": "4 Pd at 2.70 Å and 4 Ce at 3.31 Å"}, "lowest_mixture_of_other_formulas": [{"formula": "CeSb", "space_group": "Fm-3m", "share_of_atoms": 0.35, "formation_energy_eV_per_atom": -1.414, "structure_is_from": "the Materials Project"}, {"formula": "Ce3Pd6Sb5", "space_group": "Pmmn", "share_of_atoms": 0.35, "formation_energy_eV_per_atom": -0.945, "structure_is_from": "the Materials Project"}, {"formula": "PdSb2", "space_group": "Pa-3", "share_of_atoms": 0.3, "formation_energy_eV_per_atom": -0.344, "structure_is_from": "the Materials Project"}], "energy_above_that_mixture_meV_per_atom": -6}, "structure": {"origin_choice": 2, "cell": {"a": 4.476, "c": 9.96}, "sites": [["Ce", "2c", 0.25, 0.25, 0.2474], ["Pd", "2a", 0.75, 0.25, 0], ["Sb", "2b", 0.75, 0.25, 0.5], ["Sb", "2c", 0.25, 0.25, 0.8483]], "relaxed_in": "r²SCAN", "before_relaxation": {"source": "a calculated one from the Materials Project", "space_group": "P4/nmm", "origin_choice": 2, "cell": {"a": 4.466, "c": 9.874}, "sites": [["Ce", "2c", 0.25, 0.25, 0.2465], ["Pd", "2a", 0.75, 0.25, 0], ["Sb", "2b", 0.75, 0.25, 0.5], ["Sb", "2c", 0.25, 0.25, 0.8442]]}}, "notes_on_the_results": {"notes": ["The formation energy is relative to fcc Ce, fcc Pd (ferromagnetic in r²SCAN, unlike the real metal; the moments lower it by about 10 meV per atom) and rhombohedral Sb.", "The relaxed crystal is itself among the listed phases, one from the Materials Project, and the Materials Project or the COD lists a sample in its space group."]}, "run_times": {"relaxation_and_ground_state": ["r²SCAN single point, 5 runs (8 atoms): from 38 s (64 k-points, spin-polarised) to 2.5 min (256 k-points, spin-polarised, light settings) on 4 vCPUs (AMD EPYC), summing to 7.8 min.", "r²SCAN single point, 9 runs (16 atoms, spin-polarised): from 51 s to 4.1 min (both of those: 128 k-points, light settings) on 16 vCPUs (AMD EPYC), summing to 18 min.", "r²SCAN relaxation, 5 runs (spin-polarised): from 77 s (8 atoms, 196 k-points, 6 steps) to 11 min (16 atoms, 216 k-points, 4 steps) on 16 vCPUs (AMD EPYC), summing to 28 min.", "r²SCAN single point with band energies (16 atoms, 216 k-points, bands at 154 k-points, spin-polarised): 2.9 min on 16 vCPUs (AMD EPYC).", "r²SCAN single point with density of states (16 atoms, 72 k-points, 576-point k-mesh for the density of states, spin-polarised): 89 s on 16 vCPUs (AMD EPYC).", "r²SCAN+SOC single point with density of states (16 atoms, 72 k-points, 576-point k-mesh for the density of states): 31 min on 16 vCPUs (AMD EPYC).", "Together these used 22 vCPU-hours."]}}